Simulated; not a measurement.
{"formula": "GdPd2Si2", "space_group": "I4/mmm", "property": "Mössbauer parameters", "of": {"nucleus": "155Gd"}, "method": {"name": "r²SCAN", "program": "dft", "known_error": "In our tests its isomer shifts missed 17 measured ones by 0.02 mm/s on average, of a range of 0.7."}, "notes": ["The parameters are for atoms at rest. Velocities are for the γ ray of 86.5 keV. The coupling is eQVzz, for the ground level's tabulated quadrupole moment Q of +1270 mb (Stone, IAEA, INDC(NDS)-0833, 2021).", "The isomer shift is against a source in SmPd₃, from the density at the nucleus by a straight line that is fitted to the measured shifts of 17 sites. Thirteen of those sites are in closely related silicides, and none is in an oxide. In our tests on three metals, Vzz was 0.4 to 1.6 times the measured one.", "Spin–orbit coupling is left out, which can move the gradients at and beside Gd. In our tests it moved some heavy elements' by next to nothing, and Bi's in Bi₂Se₃ by over half.", "The gradients are those of the magnetic state, whose order, uneven filling of the orbitals or slight distortion can give a site a gradient or an asymmetry that the structure's symmetry forbids.", "Where the asymmetry is near 1, the signs and Vzz's axis say little.", "The remaining notes are on the crystal's structure and ground state.", "r²SCAN can choose the wrong magnetic order in a metal."], "caution": "Some of these results are doubtful; see the notes after them.", "structure": {"cell": {"a": 4.16, "c": 9.922}, "sites": [["Gd", "2a", 0, 0, 0], ["Pd", "4d", 0, 0.5, 0.25], ["Si", "4e", 0, 0, 0.3822]], "relaxed_in": "r²SCAN", "starting_structure": "a calculated one from the Materials Project"}, "values": {"sites": {"Gd": {"isomer_shift_mm_per_s": 0.57, "quadrupole_coupling_mm_per_s": 0.05, "Vzz_1e21_V_per_m2": 0.118, "asymmetry": 0.84, "Vzz_axis": "at 52° to its shortest bond (to Si)"}}}, "ground_state": {"method": "r²SCAN", "program": "dft", "energy_above_hull_meV_per_atom": 0, "magnetic_order": "antiferromagnetic"}, "notes_on_the_results": {"notes": ["At Gd, a coarser mesh of k-points changes the quadrupole coupling by 0.01 mm/s.", "No hyperfine field is given, since in our tests at Eu and Gd its contact part was 3 to 8 times the whole measured field.", "The remaining notes are on the crystal's structure and ground state.", "Learned potentials relaxed some other structures of this formula and put them higher, and DFT didn't calculate them, so one may still be lower."]}, "run_times": {"this_property": ["r²SCAN single point with electric field gradients, 2 runs (10 atoms, spin-polarised): 2.1 min (1,152 k-points) and 3.7 min (2,688 k-points) on 16 vCPUs (AMD EPYC)."]}}